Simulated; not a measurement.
{"formula": "ZrBr", "space_group": "R-3m", "property": "Bader charges", "method": {"name": "r²SCAN+rVV10, with Bader's analysis of the density", "program": "our DFT code", "known_error": "In our tests on over 100 crystals, our DFT code's and VASP's mean charges of an element differed by 0.01 e in the median, and by about 0.3 e at most, in perchlorates, where our DFT code's match a calculation with all the electrons."}, "notes": ["A Bader charge is not an oxidation state: in a salt it's usually smaller, and in an alloy it also counts how the atoms share the space.", "Our own script averages the atoms' charges, and gives any maximum of the density on a bond between two like atoms of a non-metal or metalloid to those atoms.", "Electrons between the atoms, as in an electride, count as an atom's unless the density has a maximum there."], "caution": "The crystal's structure or ground state is in some doubt; see the notes after the results.", "structure": {"cell": {"a": 3.516, "c": 28.12}, "sites": [["Zr", "6c", 0, 0, 0.2082], ["Br", "6c", 0, 0, 0.3915]], "relaxed_in": "r²SCAN+rVV10", "starting_structure": "a calculated one from the Materials Project"}, "values": {"mean_charges_e": {"Zr": 0.68, "Br": -0.68}, "mean_basin_volumes_Å3": {"Zr": 20.8, "Br": 29.4}}, "ground_state": {"method": "r²SCAN+rVV10", "program": "our DFT code", "energy_above_hull_meV_per_atom": 0, "magnetic_order": "none"}, "notes_on_the_results": {"notes": ["The remaining notes are on the crystal's structure and ground state.", "The crystal's relaxation began in space group C2/m with 4 atoms in the primitive cell, and ended within 0.03 Å of the higher symmetry of space group R-3m.", "The ground state's bands, in r²SCAN+rVV10, touch or overlap only slightly, and that functional can close a real gap."]}, "run_times": {"this_property": ["Our DFT code, r²SCAN+rVV10 single point with Bader charges (4 atoms, 2,166 k-points): 12 s on 16 vCPUs (AMD EPYC)."]}}